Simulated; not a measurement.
{"property": "binding energies and charge levels of a defect pair", "host": "litharge-type SnO", "formula": "SnO", "space_group": "P4/nmm", "defect": "K on a site of Sn next to a vacancy of O", "symbol": "K_Sn–v_O", "method": "The defects' values and the gaps are calculated by DFT, and not measured. The main ones are the hybrid HSE06's, with r²SCAN's beside them where those were obtained. The program is the DFT code, a plane-wave PAW code, at 420 eV, with one mean-value k-point in each supercell. In every functional the cell is held at r²SCAN's lattice, and the host's sites and the distances between them are r²SCAN's. At each charge r²SCAN relaxed many starts in the small cell (sites, bonds made or broken, spins and random moves), and the best of those in the main cell. HSE06 then relaxed the best few at the charges that might be stable, with further starts where a carrier might settle on one atom. Charged cells have Kumagai and Oba's correction (Phys. Rev. B 89, 195205), by our own code, with the static permittivity. Band edges are the perfect crystal's in the same functional, a hybrid's from a coarse mesh plus r²SCAN's change to a fine one, and they aren't shifted to the measured gap. A hybrid's band edges have the atoms where its own relaxed perfect supercell has them. As a check of the size, r²SCAN's lowest structures were relaxed again in the large cell. There is no spin–orbit coupling, dispersion term or vibrational energy. Each run's spin is collinear and fixed. Open shells with no net spin were tried only on dangling bonds in a covalent crystal, or where some moments had turned over by themselves. Holes on separate anions were mostly tried only with parallel spins, so their net spin is undecided.", "known_error": "Against 60 measured levels of pairs, most of them in Si and none a deep one in an oxide, this method's HSE06 missed by 0.09 eV on average and by at most 0.42, so close levels or spins may be in the wrong order, and 14 of the 60 came out metastable or at or beyond a band's edge. Against 18 measured binding energies HSE06 missed by 0.21 eV on average and by at most 0.74, nearly always binding too strongly. Other functionals' values weren't checked against measurements. Levels in wide-gap oxides and nitrides are probably less sure, since they move with the share of exact exchange. The large cell moved about 95% of r²SCAN's levels and bindings by 0.09 eV or less, though it tends to move a layered host's further. Searching 61 defects again, with three times the random moves, found a lower state in HSE06 for 5 of them, by 0.2 to 0.5 eV, and at 7 of 183 stable charges.", "definitions": "The two parts are nearest neighbours of their kinds of site, and an interstitial lies beside its partner or on an atom beside it. A binding energy is the separate parts' energy less the pair's, so it's positive where they attract. At a fixed charge the parts share it in the cheapest way that their counted states allow, which may leave a hole (h⁺) or an electron (e⁻) to the crystal. At a given Fermi level each has its own stable charge, and electrons come and go at that level. A neutral defect is the lowest of its neutral state and its charged ones with their carriers given to the crystal, at the band's edge or self-trapped. Each charge has the lowest sites, shape and spin that were found for it, so a level may join states on unlike sites. Levels are thermodynamic. Stable charges, structures and unlabelled values are HSE06's. A level at or just beyond an edge is of a localised state, and may lie inside the real gap, above all where HSE06's is too narrow. Another functional's values are for the same charges, from its own valence band, and may lie outside its own gap. They're left out where no such state was obtained in it, or its lowest isn't counted. A state isn't counted if a carrier has over 30% of its weight spread on the far half of the atoms, so shallow, hydrogen-like levels are missing, and such a donor or acceptor shows as charged across the gap. Nor is one in which the host breaks down at an extreme charge, by joining its anions with more holes than the parts bring or by further atoms leaving their sites, though most that have a milder charge's shape do count, as do most pairs with v_O at +2. Such states weren't searched in full. A state's energy is its cell's less the perfect cell's, with its electrons exchanged at the valence band's top and no reservoir for its atoms. Its nearest atoms are in Å from its middle. An atom's moment is the spin in its share of the cell, which can be a neighbour's dangling bond's. A small v is a vacancy.", "notes_with_values_in_HSE06_unless_they_name_another_method": [], "band_gap_eV": {"HSE06": 0.66, "r2SCAN": 0.37}, "binding_energies": {"at_fixed_charge": [{"reaction": "K_Sn(-1) + v_O(+2) → K_Sn–v_O(+1)", "binding_eV": {"HSE06": 0.73, "r2SCAN": 0.75, "r2SCAN_in_the_large_cell": 0.64}}], "by_fermi_level_in_HSE06": [{"fermi_level": "the valence band's top", "reaction": "K_Sn(-1) + v_O(+2) → K_Sn–v_O(+1)", "binding_eV": {"HSE06": 0.73}}, {"fermi_level": "mid-gap", "reaction": "K_Sn(-1) + v_O(0) → K_Sn–v_O(+1) + 2 e⁻", "binding_eV": {"HSE06": 0.62}}, {"fermi_level": "the conduction band's bottom", "reaction": "K_Sn(-1) + v_O(0) → K_Sn–v_O(+1) + 2 e⁻", "binding_eV": {"HSE06": -0.03}}], "between_neutral_defects_in_HSE06": {"binding_eV": {"HSE06": 0.62}, "with_their_carriers_in_the_crystal": ["K_Sn–v_O(+1)", "K_Sn(-1)"]}, "further_apart_in_r2SCAN": {"charge": 1, "about": "Some pairings beyond nearest neighbours, on the nearest pair's kinds of site, each relaxed once at its spin, with no search. A negative energy means that it's bound more strongly.", "pairings": [{"sites_apart_Å": 4.24, "energy_above_the_nearest_pair_eV": {"r2SCAN": 0.38}}, {"sites_apart_Å": 4.24, "energy_above_the_nearest_pair_eV": {"r2SCAN": 0.39}}, {"sites_apart_Å": 4.41, "energy_above_the_nearest_pair_eV": {"r2SCAN": 0.01}}, {"sites_apart_Å": 4.41, "energy_above_the_nearest_pair_eV": {"r2SCAN": 0.05}}, {"sites_apart_Å": 4.41, "energy_above_the_nearest_pair_eV": {"r2SCAN": 0.13}}]}}, "stable_charges_in_HSE06": [1], "charge_transition_levels": [], "levels_at_or_just_beyond_an_edge_in_HSE06": [{"transition": "(+1/-1)", "above_valence_band_eV": {"HSE06": 0.66, "r2SCAN": 0.42, "r2SCAN_in_the_large_cell": 0.38}, "below_conduction_band_in_HSE06_eV": 0.0}], "parts_alone": {"K_Sn": {"stable_charges_in_HSE06": [-1], "charge_transition_levels": []}, "v_O": {"stable_charges_in_HSE06": [2, 0], "charge_transition_levels": [{"transition": "(+2/0)", "above_valence_band_eV": {"HSE06": 0.28, "r2SCAN": 0.05, "r2SCAN_in_the_large_cell": 0.06}, "below_conduction_band_in_HSE06_eV": 0.38}], "levels_of_metastable_charges_between": [{"transition": "(+2/+1)", "above_valence_band_eV": {"HSE06": 0.35, "r2SCAN": 0.09, "r2SCAN_in_the_large_cell": 0.12}, "below_conduction_band_in_HSE06_eV": 0.31}, {"transition": "(+1/0)", "above_valence_band_eV": {"HSE06": 0.2, "r2SCAN": 0.0, "r2SCAN_in_the_large_cell": 0.01}, "below_conduction_band_in_HSE06_eV": 0.46}]}}, "states": [{"method": "HSE06", "charge": 1, "stable_for_fermi_levels_eV": [0.0, 0.66], "net_spin_μB": 0, "structure": "One K lies 0.31 Å from a 4-fold site of Sn, with 3 O at 2.60 to 2.62 Å. A 4-fold site of O is empty, 2.40 Å from the K.", "energy_eV": {"HSE06": 5056.29}, "of_which_Kumagai_Oba_correction_eV": -0.026, "nearest_atoms": ["K 0.00 0.95 -0.73", "O 1.68 -2.51 0.71", "O -1.64 -2.60 0.72", "Sn 0.03 -2.96 -0.54", "Sn -2.11 -0.92 2.03", "Sn 2.14 -0.85 2.00", "O 2.07 0.93 0.84", "O -2.05 0.84 0.89", "O -0.08 3.03 0.87"], "next_state_found": {"method": "HSE06", "higher_by_eV": {"HSE06": 0.07}, "net_spin_μB": 0, "structure": "One K lies 0.34 Å from a 4-fold site of Sn, with 3 O at 2.59 to 2.62 Å. A 4-fold site of O is empty, 2.37 Å from the K."}}, {"method": "HSE06", "charge": 0, "stable_for_fermi_levels_eV": null, "net_spin_μB": 1, "structure": "One K lies 0.33 Å from a 4-fold site of Sn, with 3 O at 2.60 to 2.64 Å. A 4-fold site of O is empty, 2.42 Å from the K. Its largest moments, in μB, are 0.20 on Sn, 0.18 on Sn and 0.14 on Sn.", "energy_eV": {"HSE06": 5057.013}, "of_which_Kumagai_Oba_correction_eV": 0}, {"method": "HSE06", "charge": -1, "stable_for_fermi_levels_eV": null, "net_spin_μB": 0, "structure": "One K lies 0.33 Å from a 4-fold site of Sn, with 3 O at 2.59 to 2.62 Å. A 4-fold site of O is empty, 2.40 Å from the K.", "energy_eV": {"HSE06": 5057.603}, "of_which_Kumagai_Oba_correction_eV": 0.187}], "search": {"charges_tried": [-3, -2, -1, 0, 1, 2], "r2SCAN_relaxations_in_the_small_cell": 234, "r2SCAN_relaxations_in_the_main_cell": 21, "HSE06_relaxations": 4}, "host_crystal": {"lattice": "relaxed in r²SCAN", "primitive_cell_Å": ["3.8076 0.0000 0.0000", "0.0000 3.8076 0.0000", "0.0000 0.0000 4.9395"], "atoms_Å": ["Sn 0.9519 0.9519 1.1471", "Sn 2.8557 2.8557 3.7924", "O 2.8557 0.9519 0.0000", "O 0.9519 2.8557 0.0000"], "static_permittivity_in_r2SCAN_xx_yy_zz": [20.8, 20.8, 11.6], "supercells": {"small": {"atoms": 72, "nearest_image_Å": 11.3}, "main": {"atoms": 120, "nearest_image_Å": 13, "matrix": [[-1, -2, 2], [2, 1, 2], [-2, 3, 0]], "k_point": [0.23, -0.23, -0.25]}, "large": {"atoms": 240, "nearest_image_Å": 17}}}, "run_times": ["search of many r²SCAN relaxations, four at a time, in the small cell, 10 runs (71 to 72 atoms): 673 to 1,457 s each on 16 vCPUs (AMD EPYC).", "r²SCAN relaxation, in the main cell, 28 runs: 53 to 344 s each on 8 vCPUs (AMD EPYC, Intel Xeon).", "HSE06 band edges, in the primitive cell (4 atoms): 7 s on 32 vCPUs (AMD EPYC).", "r²SCAN band edges, in the primitive cell, 2 runs (4 atoms): 6 to 8 s each on 32 vCPUs (AMD EPYC).", "HSE06 relaxation, in the main cell, 5 runs: 6 to 10 s each on one H100.", "r²SCAN relaxation, in the large cell, 3 runs: 5 to 7 s each on one H100.", "HSE06 band edges, in the primitive cell (4 atoms): 12 s on 16 vCPUs (Intel Xeon)."]}